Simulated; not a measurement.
{"film": "amorphous In–Ga oxide (In:Ga = 2:1)", "defect": "one H in an oxygen vacancy", "series": "Single H atoms in oxygen vacancies in amorphous In–Ga oxide (In:Ga = 2:1), from site to site", "method": "Plane-wave PAW DFT in our DFT code, at the one k-point (¼, ¼, ¼) and at the film's own fixed lattice. r²SCAN found the structures, with the middle of a smooth cutoff at 330 eV in the searches and then at 540 eV. HSE06, DD-PBE0 and HISS are single points at those structures, at 510 eV. DD-PBE0 has 1/ε∞ = 0.259 of exact exchange, by the film's calculated ε∞, and HISS is a double range-separated hybrid. An even number of electrons was relaxed without spin, and then tested for a lower magnetic state in r²SCAN, but in the hybrids only at saddles with a narrow gap. \"HSE06, relaxed\" is no single point, but has each structure converged again in HSE06. At each charge DFT relaxed starting structures about the site, and for a full shell that stayed there a learned potential proposed more. The lowest form at the site was taken, which needn't be the lowest in the cell. Where hops were searched, it then settled, step by step, into any lower minimum that it reaches with its electrons kept, either over less than 0.2 eV or, if that minimum is no hop away, by a way no higher than its lowest hop. Values are for the settled form unless they say otherwise. Only forms with the H on metal were searched, and a hydroxyl beside trapped electrons may lie lower. Further electrons count as the defect's if a metal within 4.2 Å of the H has a good share of them, so their trap may be a new bond beside it. Some starts at −1 moved metals or an O by 1 to 3 Å to make room for one, and how fast such a form arises is unknown. The learned potential followed up only the first round of those starts, and only where that gave a new or lower form. A formation energy has the Fermi level at the conduction edge, counts O from ½O₂ and H from ½H₂ at rest, and has Kumagai and Oba's correction for a charge's images. A level (q/q′) is the Fermi level at which those charges tie. Levels are counted from the same method's conduction edge in the perfect cell, with its atoms at rest, so a negative one is in the gap and a positive one in the band. That edge is at Γ, from a 2×2×2 mesh. Electrons that spread over more than a quarter of the atoms are the band's, and give no value. Atoms' shares and charges, lengths and harmonic wavenumbers are r²SCAN's. A free energy adds the ideal gas and three modes for each atom that comes or goes, and no other change in the film's vibrations or edges. To see whether the glass itself had relaxed, each full shell's form was undone, with any missing O put back in the best of up to 25 holes. A form one hop away wasn't, and may include such a gain. It's the end of one of the lowest few hops, and others may end lower. In, Ga and Zn count as bonded to O within 2.65, 2.35 and 2.5 Å, and to H within 2.45, 2.2 and 2.25. A bond to O is broken or made if it passes that by 0.15 Å on both sides. Coordinates are in Å from the O, the vacant site, the H or the middle of two H.", "film's_making": "The film is modelled by 8 cubic, periodic and stoichiometric cells of 180 atoms, with no surface and no hydrogen of their own. A learned potential cooled each from a melt, at 10 K/ps from 1,900 to 700 K, at no pressure. r²SCAN relaxed the cells to zero pressure, though a cube keeps a shear stress of about 1 GPa, and aged them: it put a vacancy (neutral, and +2) or a proton at each O, or a hydride beside each metal atom, relaxed, undid that and relaxed again, and kept any form that was over 0.04 eV lower with no O–O or metal–metal bond. A wider search can still find lower ones. A sputtered or ALD film isn't made so, and its structure may differ.", "known_errors": "At 34 sites r²SCAN's search was repeated with twice the effort and another seed. Of their 60 forms, 49 kept their energy within 0.05 eV. Seven came out lower, by up to 0.4 eV (about 30% of r²SCAN's gap), and four higher, by up to 0.75. Forms in five compositions were relaxed again in cells eight times as large, in r²SCAN at the lower cutoff and with no new search. Some bare vacancies then gave their electrons to the band, and fell by 0.4 to 1.5 eV (30% of r²SCAN's gap or more), so the small cell can hold forms that a film wouldn't. They were all three neutral ones whose filled level lay within 0.3 eV of the conduction edge, three of 13 from there to 0.7, and seven of nine at +1 within 0.6, but none of 13 deeper forms. With electrons kept at the defect, 39 levels moved by 0.05 eV (root mean square; 4% of that gap), and 81 formation energies by 0.06, but 20 others, in which more than five atoms move over 0.5 Å, by 0.18 (15%). At the same structures, 16 r²SCAN levels differed in VASP by 0.04 eV, and 40 formation energies by 0.07 (root mean squares; 3 and 5% of the gap). From each method's conduction edge, 29 levels lay on average 0.57 eV higher in r²SCAN than in the RPA with G₀W₀'s edge, and 0.40 higher in HSE06 (19 and 14% of G₀W₀'s gap). DD-PBE0's and HISS's differed from the RPA's by 2 and 5% of it (root mean squares), though their gaps are 17% wider. Those tests were made before starts that rearrange the film were added at −1. With about twice the starts, that form's energy then stayed within 0.05 eV at 11 of 16 sites, fell at two, by up to 0.7 eV (about half of r²SCAN's gap), and rose at three, by up to 0.5. In cells eight times as large, 20 forms with two electrons trapped beside one H were relaxed again too. Five of the nine whose filled level lay over r²SCAN's conduction edge or within 0.3 eV of it gave them to the band, but none of 11 deeper ones. With their electrons kept, their levels moved by 0.05 eV (root mean square; 3% of r²SCAN's gap). ", "lab_check": "We found no measured thermodynamic level or formation energy of this defect in an amorphous film, so those and their trends with composition are unchecked. In crystalline ZnO, r²SCAN makes H on an O site a shallow donor, as is observed. Five of hydrogen's harmonic wavenumbers in crystalline ZnO and In₂O₃ were 5.3% from measured ones in r²SCAN (root mean square, with the stretches' anharmonicity taken out), which just misses our bar of 5%. This defect's two were 8% low and 5% high. HSE06's gap of amorphous InGaZnO₄ is 21% under measured ones, and DD-PBE0's and HISS's are 8 to 9% over.", "cell": {"atoms": "In48 Ga24 O108", "side_Å": 13.19, "film's_density_g/cm³": 6.44}, "site": "cell 4, site 86 (In2Ga2), an O that was chosen at random, apart from its cell's others", "that_O_in_the_perfect_film": {"its_metals_(and_how_many_O_each_has)": "Ga at 1.85 Å (5 O), Ga at 2.05 Å (5 O), In at 2.18 Å (6 O), In at 2.29 Å (7 O)", "Bader_charge_e": -1.31, "electron's_potential_energy_over_the_mean_at_O_eV": -0.32, "atoms_within_3.5_Å_xyz": "O 0.00 0.00 0.00; Ga -0.17 1.83 -0.18; Ga -0.83 -0.87 -1.66; In -1.06 -1.23 1.45; In 1.84 -1.36 -0.02; O -0.35 -2.38 -0.73; O 0.74 -0.42 -2.64; O -2.53 -0.36 -1.13; O 0.99 -2.06 1.77; O 0.76 2.62 1.23; O 1.24 2.31 -1.44; O -0.23 -0.03 3.06; O -1.46 2.25 -1.53; O -1.89 2.21 1.29; O 3.02 -0.04 -1.18; O 2.72 0.06 1.84; Ga 2.03 1.00 -2.50"}, "cell's_gap_eV": {"r²SCAN": 1.5, "HSE06": 2.51, "DD-PBE0": 3.29, "HISS": 3.47, "HSE06, relaxed": 2.59}, "calculated_static_permittivity_in_the_correction": 14.8, "charges": [{"charge": "+1", "starting_structures": "26", "hydrogen_is": "H on metal", "hydrogen": [{"nearest_O_Å": 2.533, "its_metals": "Ga at 1.64 Å (4 O), In at 2.26 Å (5 O)", "Bader_charge_e": -0.49}], "from_the_chosen_site_Å": 0.25, "film's_change": {"furthest_move": "Ga by 0.25 Å"}, "atoms_within_3.5_Å_xyz": "H 0.00 0.00 0.00; Ga -0.15 1.61 -0.28; In -1.03 -1.53 1.31; Ga -0.87 -1.16 -1.99; O -0.31 -2.40 -0.74; In 2.02 -1.64 -0.10; O -2.40 -0.51 -1.25; O 0.82 2.39 1.11; O 0.79 -0.64 -2.64; O -0.18 -0.25 2.86; O 1.27 2.09 -1.55; O -1.82 1.99 1.16; O 1.04 -2.28 1.61; O -1.41 2.06 -1.64; O 2.76 -0.19 1.68; O 3.06 -0.26 -1.29; Ga 2.08 0.79 -2.60; Ga 1.58 -0.87 2.95", "H's_wavenumbers_cm⁻¹": [1603, 763, 669], "formation_energy_eV": {"r²SCAN": 3.39, "HSE06": 3.4, "DD-PBE0": 3.76, "HISS": 4.07}, "of_which_the_images'_correction_in_r²SCAN_eV": 0.09, "to_add_for_a_free_energy_eV": {"for its O, against 0.2 bar of O₂": {"100 °C": -0.4}, "for its H, against 0.05 bar of H₂": {"100 °C": 0.3, "250 °C": 0.42}, "note": "Those two gases can't be in equilibrium together. In H₂, water sets a far lower potential for O, which wasn't calculated."}}, {"charge": "0", "starting_structures": "6, of which 3 gave electrons to the conduction band", "hydrogen_is": "H on metal", "hydrogen": [{"nearest_O_Å": 2.631, "its_metals": "Ga at 1.60 Å (4 O), In at 2.42 Å (5 O)", "Bader_charge_e": -0.49}], "trapped_electrons": {"of_the_highest_filled_level": "In with 4 O has 27% (and gains 0.49 e), Ga with 4 O has 4% (and gains 0.09 e)", "closest_of_those_metals": "In–Ga at 3.07 Å, against 3.12 in the perfect film"}, "from_the_chosen_site_Å": 0.21, "film's_change": {"furthest_move": "O by 2.25 Å", "move_over_0.5_Å": "1 O and 1 In", "bonds_broken": "1 In–O and 2 Ga–O", "bonds_made": "1 In–O and 1 Ga–O"}, "trapped_electrons'_Kohn–Sham_level_eV": {"r²SCAN": 0.0, "HSE06": -0.39, "DD-PBE0": -1.09, "HISS": -0.83}, "formation_energy_eV": {"r²SCAN": 6.03, "HSE06": 5.83, "DD-PBE0": 5.86, "HISS": 6.24}}, {"charge": "−1", "starting_structures": "99, of which 81 gave electrons to the conduction band, 3 trapped their charge elsewhere in the film and 1 went to another place or bonding", "hydrogen_is": "H on metal", "hydrogen": [{"nearest_O_Å": 2.632, "its_metals": "Ga at 1.60 Å (3 O)", "Bader_charge_e": -0.48}], "trapped_electrons": {"of_the_highest_filled_level": "In with 4 O has 22% (and gains 0.78 e), Ga with 4 O has 12% (and gains 0.34 e)", "closest_of_those_metals": "In–Ga at 2.67 Å, against 3.12 in the perfect film"}, "from_the_chosen_site_Å": 0.23, "film's_change": {"furthest_move": "O by 2.38 Å", "move_over_0.5_Å": "1 O and 1 In", "bonds_broken": "2 Ga–O", "bonds_made": "1 In–O and 1 Ga–O"}, "atoms_within_3.5_Å_xyz": "H 0.00 0.00 0.00; Ga -0.19 1.58 -0.10; Ga -0.93 -1.15 -1.71; In 1.76 -1.75 0.01; O -0.20 -2.51 -0.77; O 0.68 -0.59 -2.55; O -2.49 -0.50 -1.03; O 1.21 2.14 -1.33; O 0.70 2.37 1.34; O -1.49 2.11 -1.39; O 2.91 -0.28 -1.05; O -1.96 2.01 1.43; O 1.06 -2.32 1.87; In -1.16 -1.25 2.67; Ga 1.98 0.81 -2.38; O 2.69 -0.11 1.98", "H's_wavenumbers_cm⁻¹": [1756, 744, 674], "trapped_electrons'_Kohn–Sham_level_eV": {"r²SCAN": -0.28, "HSE06": -0.79, "DD-PBE0": -1.51, "HISS": -1.29}, "formation_energy_eV": {"r²SCAN": 6.25, "HSE06": 5.85, "DD-PBE0": 5.54, "HISS": 5.93}, "of_which_the_images'_correction_in_r²SCAN_eV": 0.08, "to_add_for_a_free_energy_eV": {"for its O, against 0.2 bar of O₂": {"100 °C": -0.4}, "for its H, against 0.05 bar of H₂": {"100 °C": 0.31}, "note": "Those two gases can't be in equilibrium together. In H₂, water sets a far lower potential for O, which wasn't calculated."}}], "level_(+1/−1)_from_the_conduction_edge_eV": {"r²SCAN": 1.43, "HSE06": 1.22, "DD-PBE0": 0.89, "HISS": 0.93}, "stable_charge_at_the_conduction_edge,_before_any_hop": {"r²SCAN": "+1", "HSE06": "+1", "DD-PBE0": "+1", "HISS": "+1"}, "those_methods_agree_on_it": true, "formation_energy_of_this_site's_vacancy_with_no_H,_before_any_settling_elsewhere,_by_charge_eV": {"+2": {"r²SCAN": 3.34, "HSE06": 3.43, "DD-PBE0": 4.14, "HISS": 4.54, "HSE06, relaxed": 3.55}, "0": {"r²SCAN": 4.37, "HSE06": 4.18, "DD-PBE0": 4.22, "HISS": 4.72}}, "energy_of_filling_it_from_H₂,_for_each_H,_with_electrons_at_the_conduction_edge_eV": {"from charge 0 to +1": {"r²SCAN": -0.98, "HSE06": -0.77, "DD-PBE0": -0.46, "HISS": -0.65}, "from charge +2 to +1": {"r²SCAN": 0.04, "HSE06": -0.03, "DD-PBE0": -0.38, "HISS": -0.47}}, "notes": ["At charge +1, relaxing in HSE06 led to another structure, with a move of 0.7 Å, so that has no value.", "At charge 0, in r²SCAN, HSE06 and relaxed HSE06, the highest filled level lies over the conduction edge or within 0.6 eV of it, so in a larger cell the band may take its electrons.", "At charge 0, relaxing in HSE06 led to another structure, with a move of 0.7 Å, so that has no value.", "At charge −1, in r²SCAN, the highest filled level lies over the conduction edge or within 0.3 eV of it, so in a larger cell the band may take its electrons.", "At charge −1, relaxing in HSE06 led to another structure, with a move of 0.7 Å, so that has no value.", "At charge −1, a start whose charge was trapped further off, and so doesn't count as this defect's, lay 0.2 eV lower in the search.", "At charge −1, a start in which the vacancy or its H went to another place or bonding lay 0.5 eV lower in the search.", "At charge −1, the film doesn't go back once the defect is undone, but in r²SCAN stays 1.77 eV over where it began."], "note_on_the_runs": "A run of rough relaxations has up to four, with the time of all and the steps of the longest.", "run_times": ["rough r²SCAN relaxations of a search, in our DFT code, 13 runs (180 atoms): 58 to 598 s each on 8 vCPUs (AMD EPYC, Intel Xeon).", "relaxations with a learned potential, and not DFT (180 atoms): 12 s on one shared H100.", "rough r²SCAN relaxations of a search, in our DFT code, 43 runs (180 atoms): 186 to 3,523 s each on 4 vCPUs (AMD EPYC, AMD EPYC 9755, Intel Xeon).", "r²SCAN relaxation and single point, in our DFT code, 4 runs (180 atoms): 262 to 1,007 s each on 8 vCPUs (AMD EPYC, AMD EPYC 9755).", "single points in HSE06, DD-PBE0, HISS, with the search for lower states, in our DFT code, 2 runs (180 atoms): 38 to 53 s each on one H200.", "HSE06 relaxation and single point, in our DFT code, 2 runs (180 atoms): 22 to 27 s each on one H200.", "r²SCAN force constants by finite differences, in our DFT code, 3 runs (180 atoms): 177 to 371 s each on 8 vCPUs (AMD EPYC, AMD EPYC 9755).", "single points in HSE06, DD-PBE0, HISS, with the search for lower states, in our DFT code, 2 runs (180 atoms): 47 to 152 s each on one H100.", "HSE06 relaxation and single point, in our DFT code, 2 runs (180 atoms): 40 to 66 s each on one H100.", "the molecule O₂ in each method, in our DFT code (2 atoms): 82 s on one H200.", "the molecule H₂ in each method, in our DFT code (2 atoms): 61 s on one H200.", "rough r²SCAN relaxations of a search, in our DFT code (180 atoms): 8 s on one H200.", "r²SCAN relaxation and single point, in our DFT code (180 atoms): 13 s on one H200.", "single points in r²SCAN, HSE06, DD-PBE0, HISS, with the search for lower states, in our DFT code (180 atoms): 131 s on one H200.", "single points in HSE06, with the search for lower states, in our DFT code (180 atoms): 43 s on one H200."]}